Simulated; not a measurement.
{"formula": "Fr2Np3O8(TeO3)2", "space_group": "P-1", "property": "Bader charges", "method": {"name": "r²SCAN+U (U = 1 eV on Np), with Bader's analysis of the density", "program": "our DFT code", "known_error": "In our tests on over 100 crystals, our DFT code's and VASP's mean charges of an element differed by 0.01 e in the median, and by about 0.3 e at most, in perchlorates, where our DFT code's match a calculation with all the electrons."}, "notes": ["Sites are numbered by element in the order of the structure's list, and are given only where an element's atoms differ by 0.05 e or more.", "A Bader charge is not an oxidation state: in a salt it's usually smaller, and in an alloy it also counts how the atoms share the space.", "Our own script averages the atoms' charges, and gives any maximum of the density on a bond between two like atoms of a non-metal or metalloid to those atoms.", "The values leave out spin–orbit coupling.", "The remaining notes are on the crystal's structure and ground state.", "Nearly all the compounds of Fr from which the hull is built are copies of like elements' compounds, so a missing competing phase is likelier than usual.", "The ground state's moments on neptunium are the spins alone, without the orbital moments that spin–orbit coupling brings. The real moments on neptunium, and their order, may be quite different, or they may vanish.", "With spin–orbit coupling a gap in r²SCAN+U is usually too narrow, so it needn't be nearer the real one than the gap without.", "r²SCAN+U can choose the wrong magnetic order, or give one to a crystal that really has none."], "caution": "The crystal's structure or ground state is in some doubt; see the notes after the results.", "structure": {"cell": {"a": 6.955, "b": 7.809, "c": 8.748, "alpha": 111.75, "beta": 98.78, "gamma": 99.85}, "sites": [["Fr", "2i", 0.2911, 0.6403, 0.1894], ["Np", "1a", 0, 0, 0], ["Np", "2i", 0.4034, 0.8171, 0.7759], ["Te", "2i", 0.1405, 0.3203, 0.4611], ["O", "2i", 0.0259, 0.757, 0.7556], ["O", "2i", 0.0427, 0.1707, 0.9093], ["O", "2i", 0.2027, 0.581, 0.5089], ["O", "2i", 0.3186, 0.9916, 0.0303], ["O", "2i", 0.3615, 0.2595, 0.3775], ["O", "2i", 0.3748, -0.0067, 0.6969], ["O", "2i", 0.4154, 0.6282, 0.8441]], "relaxed_in": "r²SCAN+U (U = 1 eV on Np)", "starting_structure": "a guess, made by putting other elements into another crystal's structure, with its cell estimated from like compounds, by learned potentials and a fit to DFT's volumes"}, "values": {"mean_charges_e": {"Fr": 0.93, "Np": 2.9, "Te": 2.36, "O": -1.09}, "charges_of_unlike_sites_e": {"O1": -1.23, "O2": -0.94, "O3": -1.22, "O4": -1.14, "O5": -1.23, "O6": -0.91, "O7": -0.95}, "mean_basin_volumes_Å3": {"Fr": 42.0, "Np": 14.3, "Te": 23.4, "O": 16.5}}, "ground_state": {"method": "r²SCAN+U", "program": "our DFT code", "energy_above_hull_meV_per_atom": 1, "magnetic_order": "antiferromagnetic"}, "notes_on_the_results": {"notes": ["The basins leave out 4% of the cell, where the density is under 0.001 electrons per bohr³.", "The remaining notes are on the crystal's structure and ground state.", "The ground state's band edges weren't searched for again with spin–orbit coupling, so its gap with that may be too wide."]}, "run_times": {"this_property": ["Our DFT code, r²SCAN+U single point with Bader charges (42 atoms, 48 k-points, spin-polarised): 7.3 min on 16 vCPUs (Intel Xeon)."]}}